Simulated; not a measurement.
{"formula": "PrRh2Ge2", "space_group": "I4/mmm", "property": "plasma frequency and Fermi velocity", "method": {"name": "r²SCAN", "program": "Our DFT code and BoltzTraP2 26.3.1", "known_error": "In our tests on 28 metals, its plasma frequencies missed the measured ones by 13% in the median and were mostly too high, most of all in the magnets Fe and FeSn, at 1.7 and 2.6 times the measured."}, "notes": ["BoltzTraP2 interpolated the bands from 210 irreducible k-points. The sums over the Fermi surface are at 300 K, without spin–orbit coupling. The plasma frequency is Drude's, unscreened. All electrons are taken to have one mean free path λ, which isn't calculated. Correlations that make electrons heavier are left out.", "The remaining notes are on the crystal's structure and ground state.", "Pr is calculated as trivalent, with its 4f electrons held in the core, so their moment and levels are left out. Its PAW file is pslibrary's, regenerated with an added f projector that was set by agreement with VASP."], "caution": "The crystal's structure or ground state is in some doubt; see the notes after the results.", "values": {"plasma_frequency_eV": 4.03, "rms_fermi_velocity_1e5_m_per_s": 4.39, "resistivity_times_mean_free_path_1e-16_ohm_m2": 15.8, "lowest_plasma_frequency_eV": 3.36, "highest_plasma_frequency_eV": 5.12, "resistivity_times_mean_free_path_along_best_axis_1e-16_ohm_m2": 11.0, "resistivity_times_mean_free_path_along_worst_axis_1e-16_ohm_m2": 20.3}, "structure": {"cell": {"a": 4.165, "c": 10.539}, "sites": [["Pr", "2a", 0, 0, 0], ["Rh", "4d", 0, 0.5, 0.25], ["Ge", "4e", 0, 0, 0.3739]], "relaxed_in": "r²SCAN", "starting_structure": "a measured one from the Crystallography Open Database"}, "ground_state": {"method": "r²SCAN", "program": "our DFT code", "energy_above_hull_meV_per_atom": 0, "magnetic_order_without_4f_moments": "none"}, "notes_on_the_results": {"notes": ["The plasma frequency is 3.36 eV in the ab plane and 5.12 along c, with a root mean square of 4.03. On their own k-mesh, these sums have 0.59 states per eV and atom at the Fermi level.", "The resistivity times λ is 20.3 × 10⁻¹⁶ Ω m² in the ab plane and 11.0 along c, with a harmonic mean of 15.8.", "The remaining notes are on the crystal's structure and ground state.", "Learned potentials relaxed some other structures of this formula and put them higher, and DFT didn't calculate them, so one may still be lower."]}, "run_times": {"this_property": ["Our DFT code, r²SCAN single point with band energies, 3 runs (5 atoms, 512 k-points): from 12 s (bands at 89 k-points) to 26 s (bands at 320 k-points) on 4 vCPUs (AMD EPYC), summing to 54 s.", "BoltzTraP2, band interpolation and Boltzmann transport, 2 runs (5 atoms, 6 bands): 7 s (89 irreducible k-points) and 8 s (210 irreducible k-points) on 4 vCPUs (Intel Xeon).", "Together these used 4.6 vCPU-minutes."]}}